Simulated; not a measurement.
{"formula": "Fr3IrF6", "space_group": "C2/m", "property": "refractive index and optical absorption", "method": {"name": "r²SCAN by independent particles, moved to HSE06's gap, without excitons, local fields, phonons or spin–orbit coupling", "program": "dft", "known_error": "In our tests on 54 crystals with direct gaps over 1.2 eV, it missed the refractive index measured below the gap by 3% on average, while Abbe numbers were about a quarter too high, and absorption near the edge was often only half the measured."}, "notes": ["If p, d or f levels of Ir form a band edge, spin–orbit coupling mixes them, which can brighten a weak or forbidden transition, though not one that parity forbids, and can shrink the spread between polarisations.", "If this gap lies between the filled and the empty d levels of Ir, excitations within that shell can absorb light far below it.", "The onsets share the error of HSE06's gap. We have no test on such crystals, and in our tests on nine compounds of Pd, Pt or Ir without moments, none an oxide, fluoride or chloride, HSE06 missed the measured gap by 0.3 eV on average, either way.", "The remaining notes are on the crystal's structure and ground state.", "Nearly all the compounds of Fr from which the hull is built are copies of like elements' compounds, so a missing competing phase is likelier than usual.", "In our tests on compounds of Rh, Ir, Pd, Pt or Au with oxygen or a halogen, the gap in r²SCAN was typically 30 to 50% narrower than HSE06's, which may itself be too wide.", "With spin–orbit coupling a gap in r²SCAN is usually too narrow, so it needn't be nearer the real one than the gap without."], "caution": "Some of these results are doubtful; see the notes after them.", "values": {"refractive_index_at_long_wavelengths": 1.62, "electronic_permittivity": 2.61, "refractive_index_at_589_nm": 1.63, "birefringence_at_long_wavelengths": 0.001, "birefringence_at_589_nm": 0.002, "abbe_number": 63, "onset_of_direct_absorption_at_1_per_μm_eV": 5.73, "onset_above_band_gap_eV": 1.72, "onset_of_direct_absorption_at_10_per_μm_eV": 8.15, "direct_absorption_at_589_nm_per_μm": 0, "efficiency_of_an_ideal_solar_cell_0.5_μm_thick_by_direct_absorption_percent": 0.0}, "structure": {"cell": {"a": 11.642, "b": 6.651, "c": 7.079, "beta": 123.76}, "sites": [["Fr", "2a", 0, 0, 0], ["Fr", "4i", 0.2395, 0, 0.7335], ["Ir", "2d", 0, 0.5, 0.5], ["F", "4i", 0.2998, 0, 0.2348], ["F", "8j", 0.0387, 0.2863, 0.3394]], "relaxed_in": "r²SCAN", "starting_structure": "a guess, made by putting other elements into another crystal's structure, with its cell estimated from like compounds, by learned potentials and a fit to DFT's volumes"}, "ground_state": {"method": "r²SCAN", "program": "dft", "energy_above_hull_meV_per_atom": 11, "magnetic_order": "none"}, "notes_on_the_results": {"notes": ["Every transition is moved up by 1.18 eV, which makes the least direct gap 4.06 eV, as in HSE06. The band gap in HSE06 is 4.01 eV, and without phonons nothing is absorbed between the two.", "The transition across r²SCAN's least direct gap, at Γ, is forbidden or nearly so: its Kane energy 2|p|²/m is under 0.01 eV. No transition at that point up to 3.0 eV higher has a mean Kane energy of 1 eV.", "Direct absorption that is under 1 per μm, but can still matter in a thick piece, begins at the least direct gap of 4.06 eV.", "Some polarisation reaches 1 per μm at 5.64 eV, and at 6.06 eV all of them do, a spread of 0.43 eV. The first polarisation lies at 6° from c and the last at 12° from a, 50° apart. In between, the strongest absorption falls back to 1.6 per μm, at 6.00 eV.", "Up to 11 eV, the mean ε₂, smoothed by 0.1 eV, has peaks of 0.18 at 6.8 eV, 3.0 at 8.5 eV and 3.6 at 9.3 eV.", "Spin–orbit coupling, which is left out, narrows the least direct gap by 0.45 eV, and may move the onsets by as much.", "The remaining notes are on the crystal's structure and ground state.", "Started from a learned potential's guess instead, DFT relaxes the crystal into another form, with space group R-3m and 23.65 Å³ per atom, which is 3 meV per atom lower."]}, "run_times": {"this_property": ["HSE06 single point with band energies (10 atoms, 48 k-points, bands at 5 k-points): 19 s on 16 vCPUs (Intel Xeon).", "r²SCAN single point with independent-particle optics, 2 runs (10 atoms, 72 k-points): 29 s (1 k-point for the optics, 25 empty bands) and 8.6 min (48 empty bands, k·p interpolation between the k-points) on 4 vCPUs (Intel Xeon).", "Together these used 42 vCPU-minutes."]}}